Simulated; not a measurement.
{"formula": "Sc4SeS4", "space_group": "C2/m", "property": "band gap", "method": {"name": "HSE06, without phonons or spin–orbit coupling", "program": "dft", "known_error": "In our tests HSE06 closed several narrow gaps, of up to 0.3 eV, and an optical one of 0.75 eV. A zero can also be false where the real crystal has a lower symmetry."}, "notes": ["The calculation keeps the crystal's symmetry, so it could miss a gap that needs orbitals or charges to order, or atoms to pair."], "values": {"band_gap_eV": 0.0}, "structure": {"cell": {"a": 12.427, "b": 3.713, "c": 9.165, "beta": 120.16}, "sites": [["Sc", "4i", 0.2096, 0, 0.3132], ["Sc", "4i", 0.3987, 0, 0.1138], ["Se", "2a", 0, 0, 0], ["S", "4i", 0.2038, 0, 0.8034], ["S", "4i", 0.3958, 0, 0.6058]], "relaxed_in": "r²SCAN", "starting_structure": "a calculated one from the Alexandria database"}, "ground_state": {"method": "r²SCAN", "program": "dft", "energy_above_hull_meV_per_atom": 43, "band_gap_eV": 0.0, "magnetic_order": "none"}, "run_times": {"this_property": ["HSE06 single point with band energies (9 atoms, 108 k-points, bands at 9 k-points): 3.3 min on 16 vCPUs (Intel Xeon)."]}}